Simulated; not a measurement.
{"formula": "C32H30Fe2N4O2", "space_group": "P-1", "property": "band gap", "method": {"name": "HSE06, without phonons or spin–orbit coupling, but for the values that name the coupling", "program": "dft", "known_error": ""}, "notes": ["If this gap lies between the filled and the empty d levels of Fe, HSE06 may overstate it, since in pyrite it sets such levels over 1 eV farther apart than GW does (Zhang and Jiang, 2021, Front. Chem. 9, 747972).", "Coordinates of k are in the reciprocal axes of the conventional cell."], "caution": "The crystal's structure or ground state is in some doubt; see the notes after the results.", "structure": {"cell": {"a": 6.981, "b": 9.975, "c": 10.367, "alpha": 63.28, "beta": 76.28, "gamma": 72.23}, "sites": [["N", "2i", -0.0022, 0.1283, 0.1284], ["N", "2i", 0.1845, 0.8638, 0.7873], ["H", "2i", 0.0488, 0.7226, 0.3205], ["H", "2i", 0.0555, 0.4626, 0.1148], ["H", "2i", 0.0819, 0.9156, 0.3983], ["H", "2i", 0.0585, 0.3764, 0.4011], ["H", "2i", 0.1105, 0.0977, 0.3561], ["H", "2i", 0.3303, 0.6064, 0.4721], ["H", "2i", 0.3436, 0.7312, 0.1009], ["H", "2i", 0.3332, 0.4693, 0.9343], ["H", "2i", 0.331, 0.249, 0.5334], ["H", "2i", 0.3415, 0.2351, 0.1188], ["H", "2i", 0.3864, 0.1115, 0.9879], ["H", "2i", 0.4036, 0.8514, 0.2764], ["H", "2i", 0.3937, 0.3028, 0.2361], ["H", "2i", 0.419, 0.105, 0.293], ["H", "2i", 0.569, 0.5099, 0.6795], ["Fe", "2i", 0.24, 0.3727, 0.7443], ["C", "2i", 0.0109, 0.0188, 0.4198], ["C", "2i", 0.0484, 0.8171, 1.0057], ["C", "2i", 0.0737, 0.5914, 0.6527], ["C", "2i", 0.0752, 0.5463, 0.8042], ["C", "2i", 0.0926, 0.2375, 0.7252], ["C", "2i", 0.1122, 0.1899, 0.8751], ["C", "2i", 0.1912, 0.9117, 0.637], ["C", "2i", 0.2784, 0.5807, 0.5856], ["C", "2i", 0.2618, 0.7747, 0.0086], ["C", "2i", 0.2805, 0.508, 0.8307], ["C", "2i", 0.2911, 0.2245, 0.6477], ["C", "2i", 0.3459, 0.8058, 0.8674], ["C", "2i", 0.3238, 0.1505, 0.8881], ["C", "2i", 0.4058, 0.5291, 0.6957], ["C", "2i", 0.4335, 0.1709, 0.7487], ["C", "2i", 0.4397, 0.2103, 0.198], ["O", "2i", 0.3511, 0.8963, 0.5618]], "relaxed_in": "r²SCAN+rVV10", "starting_structure": "a measured one from the Crystallography Open Database"}, "values": {"band_gap_eV": 3.98, "gap_type": "indirect, but nearly direct", "valence_top_at": "zone-boundary point k = (0.5, 0.5, 0)", "conduction_bottom_at": "Γ", "least_direct_gap_eV": 4.0, "least_direct_gap_at": "zone-boundary point k = (0, 0.5, 0.5)", "band_gap_with_spin_orbit_eV": 3.96}, "ground_state": {"method": "r²SCAN+rVV10", "program": "dft", "energy_above_hull_meV_per_atom": 214, "band_gap_eV": 2.59, "magnetic_order": "none"}, "notes_on_the_results": {"notes": ["The gap with spin–orbit coupling is HSE06's, less the 0.02 eV that the coupling takes from the gap in r²SCAN on this structure.", "The remaining notes are on the crystal's structure and ground state.", "The crystal's relaxation moved far from the starting structure.", "Its volume ends 8% smaller than in the measured structure from which it began. The calculation leaves out thermal and zero-point expansion."]}, "run_times": {"this_property": ["HSE06 single point with band energies (70 atoms, 18 k-points, bands at 8 k-points): 43 s on 32 vCPUs (AMD EPYC).", "r²SCAN single point, 2 runs (70 atoms): 13 s (24 k-points) and 23 s (72 k-points) on 16 vCPUs (AMD EPYC).", "r²SCAN single point with band energies, 2 runs (70 atoms, 24 k-points): 19 s (bands at 52 k-points) and 24 s (bands at 78 k-points) on 16 vCPUs (AMD EPYC).", "r²SCAN+SOC single point with band energies (70 atoms, 24 k-points, with a search for the band edges over many further k-points): 36 s on 16 vCPUs (AMD EPYC).", "Together these used 54 vCPU-minutes.", "Of these, the runs added for a study of the band edges with spin–orbit coupling (methods run: r²SCAN, r²SCAN+SOC) used 31 vCPU-minutes.", "A calculation may also rest on runs that weren't added for it."]}}